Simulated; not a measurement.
{"formula": "GdAl", "space_group": "Pbcm", "property": "magnetic moments under pressure", "method": {"name": "r²SCAN, from cells of slightly less and more volume with the shape and atoms relaxed, at 0 K", "program": "dft", "known_error": "In our tests of r²SCAN on three strongly magnetic metals, the net moment's fall with pressure was within 12% of the measured one in two of them, but three times too small in YFe₂, and in 29 crystals whose d ln m/d ln V was 1 or more, another meta-GGA found no magnetic order in half, and typically differed by a factor of two in the rest."}, "notes": ["The remaining notes are on the crystal's structure and ground state.", "r²SCAN can choose the wrong magnetic order in a metal."], "caution": "The crystal's structure or ground state is in some doubt; see the notes after the results.", "values": {"log_moment_slope_with_log_volume": 0.11, "hydrostatic_bulk_modulus_GPa": 62.3}, "structure": {"cell": {"a": 5.93, "b": 11.573, "c": 5.637}, "sites": [["Gd", "4d", 0.1087, 0.1672, 0.25], ["Gd", "4d", 0.3442, 0.4811, 0.25], ["Al", "4c", 0.5873, 0.25, 0], ["Al", "4d", 0.1557, 0.9002, 0.25]], "relaxed_in": "r²SCAN", "starting_structure": "a calculated one from the Open Quantum Materials Database"}, "ground_state": {"method": "r²SCAN", "program": "dft", "energy_above_hull_meV_per_atom": 26, "magnetic_order": "ferromagnetic", "kind_of_order_is_decided_in_this_method": false}, "notes_on_the_results": {"notes": ["With 2% less and more volume (steps of 0.02 in ln V), and the shape and atoms relaxed, in the same magnetic order, the pressure changes by +1.29 and −1.20 GPa, which is a bulk modulus of 62.3 GPa. Each 1% of volume changes a by 0.30%, b by 0.30% and c by 0.40%.", "The integral of the spin density's size, which is 3.93 μB per atom, changes by −0.23% when squeezed and by +0.22% when stretched, so d ln m/d ln V is 0.11. The net moment changes by −0.009 and +0.008 μB per formula unit.", "The remaining notes are on the crystal's structure and ground state.", "The magnetic order is undecided, since the lowest states are too close to rank with confidence."]}, "run_times": {"this_property": ["r²SCAN relaxation in a fixed cell, 6 runs (16 atoms, 216 k-points, spin-polarised): from 37 s (1 step) to 79 s (3 steps) on 16 vCPUs (AMD EPYC), summing to 6.0 min."]}}